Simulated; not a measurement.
{"formula": "Ca2TiReO6", "space_group": "P2_1/m", "property": "Bader charges", "method": {"name": "r²SCAN+U (U = 1.4 eV on Ti), with Bader's analysis of the density", "program": "our DFT code", "known_error": "In our tests on over 100 crystals, our DFT code's and VASP's mean charges of an element differed by 0.01 e in the median, and by about 0.3 e at most, in perchlorates, where our DFT code's match a calculation with all the electrons."}, "notes": ["Sites are numbered by element in the order of the structure's list, and are given only where an element's atoms differ by 0.05 e or more.", "A Bader charge is not an oxidation state: in a salt it's usually smaller, and in an alloy it also counts how the atoms share the space.", "Our own script averages the atoms' charges, and gives any maximum of the density on a bond between two like atoms of a non-metal or metalloid to those atoms.", "The values leave out spin–orbit coupling.", "The remaining notes are on the crystal's structure and ground state.", "With spin–orbit coupling a gap in r²SCAN+U is usually too narrow, so it needn't be nearer the real one than the gap without.", "The magnetic orders were compared without spin–orbit coupling, which is strong on Re, and can change which is lowest.", "r²SCAN+U can choose the wrong magnetic order, or give one to a crystal that really has none."], "caution": "The crystal's structure or ground state is in some doubt; see the notes after the results.", "structure": {"cell": {"a": 5.397, "b": 7.688, "c": 5.521, "beta": 89.99}, "sites": [["Ca", "2e", 0.0119, 0.25, 0.5499], ["Ca", "2e", 0.4916, 0.25, 0.0454], ["Ti", "2a", 0, 0, 0], ["Re", "2d", 0.5, 0, 0.5], ["O", "2e", 0.5814, 0.25, 0.4796], ["O", "2e", 0.9192, 0.25, 0.9769], ["O", "4f", 0.2011, 0.0429, 0.291], ["O", "4f", 0.2929, 0.0422, 0.7966]], "relaxed_in": "r²SCAN+U (U = 1.4 eV on Ti)", "starting_structure": "a calculated one from the Open Quantum Materials Database"}, "values": {"mean_charges_e": {"Ca": 1.6, "Ti": 2.34, "Re": 2.27, "O": -1.3}, "charges_of_unlike_sites_e": {"O1": -1.26, "O2": -1.34, "O3": -1.3, "O4": -1.31}, "mean_basin_volumes_Å3": {"Ca": 11.3, "Ti": 6.8, "Re": 11.0, "O": 12.3}}, "ground_state": {"method": "r²SCAN+U", "program": "our DFT code", "energy_above_hull_meV_per_atom": 17, "magnetic_order": "antiferromagnetic"}, "notes_on_the_results": {"notes": ["The remaining notes are on the crystal's structure and ground state.", "The ground state's band edges weren't searched for again with spin–orbit coupling, so its gap with that may be too wide.", "The crystal has moments on Re, which has no U, and in our tests on such compounds the gap in r²SCAN+U was typically a third of HSE06's."]}, "run_times": {"this_property": ["Our DFT code, r²SCAN+U single point with Bader charges (40 atoms, 90 k-points, spin-polarised): 56 s on 16 vCPUs (Intel Xeon)."]}}